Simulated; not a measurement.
{"formula": "Rb2SnBr6", "space_group": "Fm-3m", "property": "orbital make-up of the electronic states", "method": {"name": "r²SCAN+rVV10, with Löwdin's projections of the states", "program": "our DFT code", "known_error": "In our tests on 61 crystals, our DFT code and VASP agreed within 0.05 eV on a centre and 1 point on a share nine times in ten, but another choice of orbitals often changes a share by 10 to 60% of itself, and typically moves a centre by 0.1 eV, or by 0.3 for an early metal's d and 0.7 for a metal's p."}, "notes": ["Our DFT code projects the states on free atoms' orbitals, made orthogonal by Löwdin's method, and our own script averages over energy, so counts and shares are approximate.", "A shell's centre is the mean energy of the middle 80% of its filled states, over all its element's atoms, and its marks are the means around their 10% and 90% points. Its count includes its share of the bonds, so a formally empty shell has one too.", "Energies are from the valence-band top, and states are counted down to −17 eV. A shell may have gaps between its marks, so its centre is a mean and needn't be a level. Weight in a distant band can pull a mark far out, and the centre too.", "The shares of the highest filled and the lowest empty state are means over any states that are degenerate with them. Those within 0.3 eV can differ, since a flatter band nearby can outweigh that state.", "The rest of the states lies in shells that aren't named, such as most elements' outer s, or in no orbital, as between the atoms. Most metals' empty p shells aren't projected on, so their neighbours' counts and shares take in part of that weight.", "These states are calculated without spin–orbit coupling, which would split Br 4p, Rb 4p and Sn 5p.", "The remaining notes are on the crystal's structure and ground state.", "The gap of a halide in r²SCAN+rVV10 is typically 25 to 35% too narrow, by our tests."], "structure": {"cell": {"a": 10.588}, "sites": [["Rb", "8c", 0.25, 0.25, 0.25], ["Sn", "4a", 0, 0, 0], ["Br", "24e", 0.2468, 0, 0]], "relaxed_in": "r²SCAN+rVV10", "starting_structure": "a calculated one from the Materials Project"}, "values": {"filled_shells": {"Rb 4p": {"electrons_per_atom": 6.0, "centre_eV": -9.32, "lower_mark_eV": -9.3, "upper_mark_eV": -9.3}, "Sn 5s": {"electrons_per_atom": 1.2, "centre_eV": -7.43, "lower_mark_eV": -14.4, "upper_mark_eV": -6.4}, "Sn 5p": {"electrons_per_atom": 1.9, "centre_eV": null, "lower_mark_eV": null, "upper_mark_eV": -2.9}, "Br 4p": {"electrons_per_atom": 5.4, "centre_eV": -1.36, "lower_mark_eV": -3.3, "upper_mark_eV": -0.4}}, "shares_within_0.3_eV_of_the_valence_band_top_percent": {"Br 4p": 99}, "shares_within_0.3_eV_of_the_conduction_band_bottom_percent": {"Br 4p": 53, "Sn 5s": 39, "the rest": 8}, "shares_of_the_highest_filled_state_percent": {"Br 4p": 100}, "shares_of_the_lowest_empty_state_percent": {"Br 4p": 51, "Sn 5s": 40, "the rest": 9}}, "ground_state": {"method": "r²SCAN+rVV10", "program": "our DFT code", "energy_above_hull_meV_per_atom": 0, "magnetic_order": "none"}, "notes_on_the_results": {"notes": ["Part of Sn 5p lies far down, among the s bands, which pull its lower mark down to −13.9 eV, and can pull its centre too, which comes out at −5.92 eV, so neither is given as a value.", "The highest energy at which Rb 4p holds most of the states is −9.25 eV, and the next band begins 2.45 eV above that."]}, "run_times": {"this_property": ["Our DFT code, r²SCAN+rVV10 single point with density of states (9 atoms, 4×4×4 k-mesh, 9×9×9 k-mesh for the density of states): 8 s on 16 vCPUs (AMD EPYC)."]}}